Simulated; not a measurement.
{"formula": "K2WO3S", "space_group": "C2/m", "property": "elastic stiffness", "method": {"name": "r²SCAN, from the stresses under strains of about 1% with the atoms relaxed, at 0 K", "program": "dft", "known_error": "In our tests of r²SCAN on semiconductors and insulators without moments, the bulk modulus was typically 6% from the measured one (167 crystals), and the shear modulus 4%, mostly too high (57)."}, "notes": ["The constants are the independent ones, in Voigt's notation, with x along a and y in the plane of a and b.", "The values leave out spin–orbit coupling.", "The remaining notes are on the crystal's structure and ground state.", "In a wide-gap oxide of Ti, V, Nb, Ta, Mo or W, the gap in r²SCAN is typically 0 to 15% below the measured edge of absorption, by our tests."], "caution": "Some of these results are doubtful; see the notes after them.", "structure": {"cell": {"a": 12.967, "b": 6.164, "c": 7.638, "beta": 109.44}, "sites": [["K", "4i", 0.0091, 0, 0.2977], ["K", "4i", 0.328, 0, 0.7652], ["W", "4i", 0.3492, 0, 0.2888], ["O", "4i", 0.4494, 0, 0.1795], ["O", "8j", 0.1347, 0.2656, 0.5706], ["S", "4i", 0.1799, 0, 0.0797]], "relaxed_in": "r²SCAN", "starting_structure": "a calculated one from the Materials Cloud three-dimensional crystals database, as copied in the data set Massive Atomic Diversity"}, "values": {"bulk_modulus_GPa": null, "shear_modulus_GPa": null, "young_modulus_GPa": null, "poisson_ratio": null, "elastically_stable": false, "elastic_constants_GPa": {"C11": 48.6, "C12": 16.6, "C13": 19.0, "C22": 51.3, "C23": 11.9, "C33": 47.9, "C44": 3.7, "C55": 16.1, "C66": 2.7, "C15": 0.6, "C25": 2.9, "C35": 9.2, "C46": -4.3}, "density_g_per_cm3": 3.95}, "ground_state": {"method": "r²SCAN", "program": "dft", "energy_above_hull_meV_per_atom": 0, "magnetic_order": "none"}, "notes_on_the_results": {"notes": ["The crystal is mechanically unstable, and has no moduli: a strain in the proportions ε₄ = 0.9, ε₆ = 1 lowers its energy. That strain's stiffness is so near zero that a small error could reverse this."]}, "run_times": {"this_property": ["r²SCAN relaxation in a fixed cell for the elastic constants, 9 runs (14 atoms, 72 k-points): from 7 s (1 step) to 18 s (6 steps) on 16 vCPUs (AMD EPYC), summing to 2.0 min."]}}